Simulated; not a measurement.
{"formula": "Ni2FeSe4", "space_group": "C2/m", "property": "magnetocrystalline anisotropy and orbital moments", "method": {"name": "r²SCAN with spin–orbit coupling, in the projected form, by second variation, summed by tetrahedra", "program": "dft", "known_error": "On 20 ferromagnetic metals in our tests, given their measured structures and orders, it had the measured easy direction for 16 and the anisotropy constant within a factor of two for 10, but another order can reverse its sign. r²SCAN has no unique form for spins that can tilt. On 60 random magnets with small cells, in the DFT code but with smearing, older PAW data and coarser k-meshes, the spin–orbit part in its multicollinear form, which we trust less, differed from the projected form's by a median of 21%, and had the other sign for 6. In the projected form, second variation came within 10% of self-consistent runs for 56 of the 58 of those that had both."}, "notes": ["In the calculated order, spins are opposed in all of the Fe–Ni pairs at 2.86 Å and in none of the Ni–Ni pairs at 3.46 Å. The real crystal's pattern can be another.", "The anisotropy is for 0 K, and includes the dipolar energy. We haven't tested the orbital moments against measurements.", "An element's sites are numbered as they come in the structure.", "The remaining notes are on the crystal's structure and ground state.", "A real form can lie above another if it is made at high pressure or temperature. DFT can also misrank two forms, as r²SCAN puts rutile above anatase, and hcp Co above bcc.", "A non-collinear magnetic order, of which none was calculated, may be lower.", "Without a U, r²SCAN can turn an insulating sulfide or selenide with moments into a metal, as r²SCAN did GaV₄S₈ in our tests, though most such metals had no gap in HSE06 either.", "r²SCAN can give a metal moments that are too large, or that the real one lacks, and can choose the wrong order."], "caution": "The crystal's structure or ground state is in some doubt; see the notes after the results.", "structure": {"cell": {"a": 12.673, "b": 3.609, "c": 6.26, "beta": 119.18}, "sites": [["Ni", "4i", 0.2585, 0, 0.2729], ["Fe", "2a", 0, 0, 0], ["Se", "4i", 0.1265, 0, 0.4556], ["Se", "4i", 0.3645, 0, 0.0294]], "relaxed_in": "r²SCAN", "starting_structure": "a calculated one from the Materials Project"}, "values": {"anisotropy_constant_MJ_per_m3": 0.81, "anisotropy_energy_meV_per_magnetic_atom": 0.21, "easy_axis": "[1 0 −0.18]", "hard_axis": "[0.27 0 1]", "direction_is_clear_of_the_k_point_error": true, "spin_magnetisation_T": 0.16, "orbital_moments_μB": {"spins along [1 0 −0.18]": {"Ni": 0.051, "Fe": 0.086, "Se1": 0.009, "Se2": 0.005}, "spins along b": {"Ni": 0.051, "Fe": 0.075, "Se1": 0.011, "Se2": 0.005}}}, "ground_state": {"method": "r²SCAN", "program": "dft", "energy_above_hull_meV_per_atom": 48, "magnetic_order": "ferrimagnetic"}, "notes_on_the_results": {"notes": ["Spin–orbit coupling is added to the collinear state by second variation. In r²SCAN the spin moments within atomic spheres are Ni −0.88, Fe 3.33 μB. The magnetic atoms are taken to be those of Ni and Fe.", "The easiest direction is [1 0 −0.18]. Spins along b cost 0.211 meV per magnetic atom more, and along [0.27 0 1], the hardest, 0.257. The barrier between the first two is K = 0.81 MJ/m³, to within about 0.04 from the k-points and how they are summed.", "In meV per magnetic atom, the energy along b less that along [1 0 −0.18] is made of +0.246 from spin–orbit coupling in second variation with smearing, −0.016 from removing the smearing and −0.019 from the dipolar fields between the atoms (without a sample's shape). Half the change in each element's spin–orbit energy is Ni −0.002, Fe +0.007, Se +0.237. That splits what two elements cause together equally between them, and would add up to the first part if second order were exact.", "Orbital moments are means over a site's atoms, projected on orthogonalised (Löwdin) atomic orbitals, in second variation, and positive where parallel to the atom's spin.", "The anisotropy field 2|K|/M would be 12.6 T and the hardness 6.25, but no field, magnetic hardness or energy product is given as a value where μ₀M is under 0.2 T.", "The dipolar part is summed over the spin density of the run without spin–orbit coupling. It leaves out each atom's field on itself, taking an atom to be all the points that lie nearest to it. With touching spheres as the atoms, it would be −0.018 meV per magnetic atom, in place of −0.019.", "In its projected form, r²SCAN sees the spin density only along the direction that is being tested, so a tilt of the spins away from that direction has no exchange field.", "The finest k-mesh has 9,720 points. The directions' energies are summed on it by tetrahedra, which have no smearing but converge more slowly with the k-mesh. The density, the spin and orbital moments and the elements' shares have a Gaussian smearing of 0.1 eV. The PAW data and the cutoff, of 561 eV, are the defaults of the DFT code.", "The remaining notes are on the crystal's structure and ground state.", "Another structure of this formula, one built by analogy in space group Fd-3m, lies 44 meV per atom below the crystal."]}, "run_times": {"this_property": ["r²SCAN single point (7 atoms, 360 k-points, spin-polarised): 94 s on 4 vCPUs (Intel Xeon).", "NumPy and SciPy, dipolar sum over the spin density: 11 s on 4 vCPUs (Intel Xeon).", "r²SCAN single point with force-theorem magnetic anisotropy, continued from the converged state, 2 runs (7 atoms, 360 k-points, spin-polarised): 12 min (2,880-point k-mesh for the non-self-consistent bands) and 33 min (9,720-point k-mesh for the non-self-consistent bands) on 4 vCPUs (Intel Xeon).", "Together these used 3.1 vCPU-hours."]}}